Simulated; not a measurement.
{"formula": "LaCrO4", "space_group": "P2_1/c", "property": "dielectric response", "method": {"name": "r²SCAN+U (U = 1 eV on Cr) finite displacements for the vibrations and the Born charges, by forces and Berry phases, and HSE06 perturbation theory for the electronic permittivity, at 0 K, in its magnetic order", "program": "dft", "known_error": "In our tests of this method on magnetic insulators in which HSE06 gave a value, most of them with a U, the electronic permittivity was typically 5% from the measured one (12 crystals, whose mean errors reached 10%), and the static one typically 7% (15, many measured at room temperature, whose mean errors reached 21%)."}, "notes": ["Perturbation theory here doesn't take r²SCAN with spin, so the electronic permittivity is HSE06's, on the same structure.", "The indices and the reflectance, at normal incidence, hold well below the gap and above the vibrations, and the polarisability is by Clausius and Mossotti's relation. A single permittivity is a mean over directions, and the single index and the reflectance follow from the mean electronic permittivity. The principal indices are listed lowest first, and the birefringence is their spread.", "Tensors have x along a and y in the plane of a and b, and a Born tensor is that of the atom at its site's listed position, with a row for each direction of the field. An element's sites are numbered in the structure's order.", "The listed frequencies are harmonic, at Γ and transverse, with each degenerate set given once. Stability away from Γ wasn't calculated.", "The remaining notes are on the crystal's structure and ground state.", "r²SCAN+U can choose the wrong magnetic order, or give one to a crystal that really has none."], "caution": "Some of these results are doubtful; see the notes after them.", "structure": {"cell": {"a": 6.687, "b": 7.224, "c": 8.348, "beta": 125.25}, "sites": [["La", "4e", 0.1793, 0.1566, 0.2819], ["Cr", "4e", 0.3101, 0.6659, 0.1962], ["O", "4e", 0.1005, 0.661, 0.6081], ["O", "4e", 0.181, 0.0004, 0.7543], ["O", "4e", 0.342, 0.6146, 0.0143], ["O", "4e", 0.3949, 0.2104, 0.1212]], "relaxed_in": "r²SCAN+U (U = 1 eV on Cr)", "starting_structure": "a calculated one from the Materials Project"}, "values": {"static_permittivity": 16.7, "electronic_permittivity": 4.24, "ionic_permittivity": 12.4, "refractive_index": 2.06, "principal_refractive_indices": [2.012, 2.013, 2.148], "birefringence": 0.136, "reflectance_below_the_gap": 0.12, "electronic_polarisability_Å3_per_formula_unit": 10.2, "static_permittivity_tensor": [[19.3, 0, 1.1], [0, 15.4, 0], [1.1, 0, 15.2]], "electronic_permittivity_tensor": [[4.61, 0, 0.02], [0, 4.05, 0], [0.02, 0, 4.05]], "born_charges_e": [{"site": "La", "mean": 4.67, "tensor": [[4.89, 0.76, -0.01], [-0.07, 4.65, -0.1], [-0.01, -0.35, 4.46]]}, {"site": "Cr", "mean": 4.0, "tensor": [[4.49, -0.18, 0.01], [-0.04, 3.88, 0.45], [0.09, 0.33, 3.62]]}, {"site": "O1", "mean": -2.23, "tensor": [[-2.02, -1.06, -0.46], [-1.1, -2.72, -0.36], [-0.44, -0.23, -1.94]]}, {"site": "O2", "mean": -2.22, "tensor": [[-2.61, 0.76, 0.26], [0.92, -3.06, -0.24], [-0.03, -0.31, -0.99]]}, {"site": "O3", "mean": -2.1, "tensor": [[-2.26, 0.51, 0.92], [0.34, -1.56, -0.84], [1.07, -0.75, -2.48]]}, {"site": "O4", "mean": -2.11, "tensor": [[-2.48, 0.26, -0.72], [0.44, -1.19, 0.82], [-0.67, 0.7, -2.67]]}], "infrared_active_frequencies_cm-1": [79, 92, 104, 126, 129, 151, 156, 164, 166, 169, 200, 210, 215, 246, 250, 275, 287, 292, 351, 356, 373, 386, 412, 428, 463, 710, 740, 793, 803, 818, 832, 839, 863], "permittivity_that_each_adds": [0.05, 0.57, 0.1, 2.1, 0.38, 0.51, 0.02, 2.1, 0.99, 2.57, 0.0, 0.0, 0.3, 0.11, 0.07, 0.22, 0.1, 0.24, 0.22, 0.03, 0.04, 0.05, 0.13, 0.19, 0.01, 0.51, 0.14, 0.28, 0.03, 0.26, 0.0, 0.12, 0.0], "other_optical_frequencies_cm-1": [67, 74, 88, 97, 102, 113, 118, 132, 144, 156, 161, 180, 188, 200, 230, 231, 242, 256, 291, 303, 330, 333, 363, 372, 388, 417, 432, 437, 729, 760, 790, 817, 827, 848, 862, 864], "highest_polar_longitudinal_frequency_cm-1": 940}, "ground_state": {"method": "r²SCAN+U", "program": "dft", "energy_above_hull_meV_per_atom": 0, "magnetic_order": "ferromagnetic", "kind_of_order_is_decided_in_this_method": false}, "notes_on_the_results": {"notes": ["Of the 12.4 that the ions add to the mean permittivity, 2.57 comes from the vibration at 169 cm⁻¹ (kinetic energy 46% La and 44% O), 2.10 from that at 164 cm⁻¹ (46% O, 36% La and 18% Cr) and 2.10 from that at 126 cm⁻¹ (58% O, 26% La and 17% Cr). The lowest vibration that adds 0.1 or more is at 92 cm⁻¹ (65% La, 18% O and 16% Cr), and adds 0.57. The polar vibrations' mean frequency, weighted by what each adds and taken over inverse squares, is 160 cm⁻¹.", "The lowest optical vibration's kinetic energy is 74% La and 18% O, and the highest one's 81% O and 19% Cr.", "Where the gap without exact exchange is narrow or closed, as it is here, HSE06's electronic permittivity can be far off.", "The structure's symmetry forbids piezoelectricity.", "For comparison, the crystal was relaxed again and calculated wholly in PBEsol, with a U of 2.8 eV on Cr. Its volume there is 2.2% smaller. Its gap on the k-mesh is then 0.56 eV. That gives a mean electronic permittivity of 5.74 and a static one of 18.5, with the lowest vibration at 67 cm⁻¹. That relaxation, and any run in PBEsol with phonons or Berry phases, count in this record's times, but not in its values.", "The remaining notes are on the crystal's structure and ground state.", "The magnetic order is undecided, since the lowest states are too close to rank with confidence.", "In our tests on oxides of tetravalent or pentavalent Cr, so narrow a gap in r²SCAN with a U was typically a quarter of HSE06's. So it may be several times too narrow, though the only one that we could set against measurement was too wide."]}, "run_times": {"this_property": ["r²SCAN+U finite-difference Γ-point phonons with their ground state (24 atoms, 126 k-points, spin-polarised): 28 min on 16 vCPUs (AMD EPYC).", "r²SCAN+U single point with Berry-phase polarisation, 37 runs (24 atoms, 180 k-points, spin-polarised): 25 s to 4.3 min each on 16 vCPUs, summing to 84 min.", "HSE06 single point (24 atoms, 24 k-points, spin-polarised): 6.2 min on 16 vCPUs (AMD EPYC).", "HSE06 DFPT permittivity and Born charges with their ground state (24 atoms, 24 k-points, further k-points of its own for the field's response, spin-polarised): 14 min on 32 vCPUs (Intel Xeon).", "PBEsol+U single point, 4 runs (24 atoms, spin-polarised): from 13 s (16 k-points, light settings) to 33 s (36 k-points) on 4 vCPUs (AMD EPYC), summing to 94 s.", "PBEsol+U single point, 2 runs (24 atoms, spin-polarised): 24 s (126 k-points) and 25 s (128 k-points) on 16 vCPUs (AMD EPYC).", "PBEsol+U search for the lowest filling of the orbitals, 2 runs (24 atoms, 8 k-points, spin-polarised, light settings): 16 s to 4.8 min each on 4 vCPUs (AMD EPYC).", "PBEsol+U relaxation (24 atoms, 60 k-points, spin-polarised, 6 steps): 28 s on 16 vCPUs (AMD EPYC).", "PBEsol+U single point with band energies, 2 runs (24 atoms, 126 k-points, spin-polarised): 29 s (bands at 41 k-points) and 52 s (bands at 140 k-points) on 16 vCPUs (AMD EPYC).", "PBEsol+U DFPT Γ-point phonons, permittivity and Born charges with their ground state (24 atoms, 126 k-points, further k-points of its own for the field's response, spin-polarised): 5.3 min on 16 vCPUs (AMD EPYC).", "Together these used 41 vCPU-hours."]}}